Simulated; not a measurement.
{"formula": "HfFe4Au", "space_group": "F-43m", "property": "Mössbauer parameters", "of": {"nucleus": "197Au"}, "method": {"name": "r²SCAN", "program": "dft", "known_error": "In our tests on ten salts, and no alloy, its splittings missed the measured ones by 0.4 mm/s on average, and by as much where they were small."}, "notes": ["The parameters are for atoms at rest. They are calculated with harder PAW data than usual. Velocities are for the γ ray of 77.3 keV.", "The hyperfine field rests on the calculated magnetic order, leaves out its orbital and dipolar parts, which can be as large, and isn't given as a value. It has hardly been tested at this nucleus, and may be several times off.", "The line was fitted to shifts from −1.47 to +2.45 mm/s, so one outside that range may be further off.", "The values leave out spin–orbit coupling.", "The remaining notes are on the crystal's structure and ground state.", "r²SCAN puts the magnetic metals Cr, Fe and Co too low in energy beside many of their compounds, so one that has been made can seem unstable, most of all where that element is among its competing phases.", "r²SCAN can give a metal moments that are too large, or that the real one lacks, and can choose the wrong order."], "structure": {"cell": {"a": 6.943}, "sites": [["Hf", "4a", 0, 0, 0], ["Fe", "16e", 0.626, 0.626, 0.626], ["Au", "4c", 0.25, 0.25, 0.25]], "relaxed_in": "r²SCAN", "starting_structure": "a calculated one from the Alexandria database"}, "values": {"sites": {"Au": {"isomer_shift_mm_per_s": null, "quadrupole_splitting_mm_per_s": 0, "contact_hyperfine_field_T": null}}}, "ground_state": {"method": "r²SCAN", "program": "dft", "energy_above_hull_meV_per_atom": 65, "magnetic_order": "ferrimagnetic"}, "notes_on_the_results": {"notes": ["At Au the isomer shift comes out as +2.90 mm/s.", "At Au the calculation gives a contact hyperfine field of +18.9 T, counted as positive along the crystal's net spin moment.", "By Löwdin's projections, Au's d orbitals hold 9.56 electrons. These counts move charge from anions to cations, so they compare only between sites with like neighbours, and to about 0.03 electron.", "The isomer shift is against a source in Pt, from the density at the nucleus by a straight line that is fitted to the measured shifts of 12 sites. It misses those by nearly a fifth of their range, so the shift isn't given as a value."]}, "run_times": {"this_property": ["r²SCAN single point with electric field gradients (6 atoms, 17×17×17 k-mesh, spin-polarised, 800 eV cutoff): 74 s on 16 vCPUs (Intel Xeon).", "r²SCAN single point with electric field gradients (6 atoms, 13×13×13 k-mesh, spin-polarised, 800 eV cutoff): 2.9 min on 4 vCPUs (Intel Xeon).", "r²SCAN single point (6 atoms, 1,024 k-points, spin-polarised): 61 s on 4 vCPUs (Intel Xeon).", "Together these used 35 vCPU-minutes."]}}